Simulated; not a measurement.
{"formula": "Pt2Te2Se", "space_group": "R-3m", "property": "Bader charges", "method": {"name": "r²SCAN+rVV10, with Bader's analysis of the density", "program": "our DFT code", "known_error": "In our tests on over 100 crystals, our DFT code's and VASP's mean charges of an element differed by 0.01 e in the median, and by about 0.3 e at most, in perchlorates, where our DFT code's match a calculation with all the electrons."}, "notes": ["Sites are numbered by element in the order of the structure's list, and are given only where an element's atoms differ by 0.05 e or more.", "A Bader charge is not an oxidation state: in a salt it's usually smaller, and in an alloy it also counts how the atoms share the space.", "Our own script averages the atoms' charges, and gives any maximum of the density on a bond between two like atoms of a non-metal or metalloid to those atoms.", "Electrons between the atoms, as in an electride, count as an atom's unless the density has a maximum there.", "The values leave out spin–orbit coupling."], "structure": {"cell": {"a": 3.923, "c": 51.3}, "sites": [["Pt", "6c", 0, 0, 0.0533], ["Pt", "6c", 0, 0, 0.1521], ["Te", "6c", 0, 0, 0.3602], ["Te", "6c", 0, 0, 0.4607], ["Se", "6c", 0, 0, 0.2551]], "relaxed_in": "r²SCAN+rVV10", "starting_structure": "a calculated one, made by putting other elements into a structure from the Materials Project or the Crystallography Open Database and relaxing it with the learned potential PET-OMat"}, "values": {"mean_charges_e": {"Pt": -0.28, "Te": 0.38, "Se": -0.19}, "charges_of_unlike_sites_e": {"Pt1": -0.18, "Pt2": -0.39, "Te1": 0.31, "Te2": 0.45}, "mean_basin_volumes_Å3": {"Pt": 19.7, "Te": 25.8, "Se": 23.0}}, "ground_state": {"method": "r²SCAN+rVV10", "program": "our DFT code", "energy_above_hull_meV_per_atom": 23, "magnetic_order": "none"}, "run_times": {"this_property": ["Our DFT code, r²SCAN+rVV10 single point with Bader charges (10 atoms, 400 k-points): 38 s on 4 vCPUs (Intel Xeon)."]}}